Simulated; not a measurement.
{"formula": "Ba2TiS4", "space_group": "P2_1/m", "property": "point defect", "of": {"defect": "Ti vacancy"}, "method": {"name": "HSE06 supercell at one k-point, with the atoms held where r²SCAN+rVV10 left them after a search in PBEsol, and corrected for its size", "program": "VASP 6.6.1, with our DFT code for the band gap and the permittivities, and pydefect 0.10.1 for the correction"}, "notes": ["Charges from +2 to −4 were calculated, in a supercell of 56 atoms whose images lie 11.5 Å apart. There, at one mean-value k-point, away from Γ, VASP relaxed 48 defect structures with PBEsol, and then, with r²SCAN+rVV10, the best at each charge that the defect held. A relaxation stops, often at its first step in the second functional, once it is predicted to gain under 4 meV more in the first or 8 meV in the second, and that gain is counted. One that runs out of steps may have up to 50 meV left. The size correction (after Kumagai and Oba) uses a static permittivity of 9.8 to 15.8 by axis.", "The remaining notes are on the crystal's structure and ground state.", "The gap in r²SCAN+rVV10 is typically 20 to 30% too narrow, by our tests."], "caution": "Some of these results are doubtful; see the notes after them.", "structure": {"cell": {"a": 6.809, "b": 6.763, "c": 8.972, "beta": 109.54}, "sites": [["Ba", "2e", 0.2054, 0.25, 0.0388], ["Ba", "2e", 0.299, 0.25, 0.5794], ["Ti", "2e", 0.791, 0.25, 0.2116], ["S", "2e", 0.5777, 0.25, 0.3582], ["S", "2e", 0.63, 0.25, 0.9462], ["S", "4f", -0.0097, 0.0059, 0.7241]], "relaxed_in": "r²SCAN+rVV10", "starting_structure": "a calculated one from the Alexandria database"}, "values": {"host_band_gap_eV": 3.3, "stable_charges": [2, 0, -2, -4], "transition_levels": [{"charges": "+2/0", "above_valence_band_eV": 1.41, "below_conduction_band_eV": 1.89}, {"charges": "0/-2", "above_valence_band_eV": 2.01, "below_conduction_band_eV": 1.29}, {"charges": "-2/-4", "above_valence_band_eV": 3.2, "below_conduction_band_eV": 0.11}]}, "ground_state": {"method": "r²SCAN+rVV10", "program": "our DFT code", "energy_above_hull_meV_per_atom": 0, "magnetic_order": "none"}, "notes_on_the_results": {"notes": ["VASP then ran HSE06 on eight of the defect's structures and on the perfect cell, with the atoms held. Those are the states that were stable in r²SCAN or might become so, and the hybrid hasn't tested any other charge. The valence-band top is the perfect cell's highest level, moved by r²SCAN's step from its k-point to the true top, and the gap of 3.3 eV is HSE06's by our DFT code.", "As the Fermi level rises through the gap, the defect's charge goes from +2 to 0, then −2, then −4. (+2/0) lies 1.41 eV above the valence-band top and 1.89 eV below the conduction-band bottom. It takes more than one electron at once (negative U), and there the charge +1 lies 0.27 eV higher. (0/−2) lies 2.01 eV above the valence-band top and 1.29 eV below the conduction-band bottom. It takes more than one electron at once (negative U), and there the charge −1 lies 0.46 eV higher. (−2/−4) lies 3.20 eV above the valence-band top and 0.11 eV below the conduction-band bottom. It takes more than one electron at once (negative U), and there the charge −3 lies 0.40 eV higher.", "Counting from the valence-band top, the study from r²SCAN+rVV10's energies, in the same gap, has (+2/0) at 1.29 eV; (0/−2) at 1.92 eV; (−2/−4) at 3.08 eV.", "At a charge of −4, its 4 nearest S (at first 2.23 to 2.26 Å away) move by 0.1 to 0.5 Å outwards. At a charge of −2, its 4 nearest S (at first 2.23 to 2.26 Å away) move by up to 0.4 Å outwards and 0.5 Å inwards, and two S have formed a bond of 2.10 Å. At a charge of 0, one S atom nearby moves 1.7 Å towards the site, and then has 2 S at 2.07 Å. At a charge of +2, one S atom nearby moves 2.2 Å, into the empty site, and then has 3 S at 2.05 Å.", "At a charge of −2 or above, the vacancy's holes can bond the anions around it in many ways. So further starting structures brought those anions together, or moved one towards the empty site. The most promising new structures, if any, were also relaxed in r²SCAN+rVV10, and count where it finds them clearly lower. A still lower one isn't ruled out. That near the conduction-band bottom, and at so high a charge, (−2/−4) may not lie in the gap at all, given the error of the correction for the cell's size.", "At a charge of +2 it has in effect become S on Ti's site beside a vacancy of S. No barrier to that change was calculated, so a plain vacancy may persist, with other levels. Only the nearest neighbours are listed, so longer bonds may be left out.", "In the study in r²SCAN, the last electron at a charge of −4 is bound hardly more deeply, if at all, than one that traps itself in the perfect crystal, which gains 0.19 eV with its self-interaction avoided. So it may belong or pass to the host, and that charge may not be stable. HSE06 often makes so wide a gap too narrow, by a few tenths of an eV or, in the widest, by over 2 eV, so levels may lie further from one edge or both than is given, and one just inside the true gap may be missed.", "Another form of this crystal is 3 meV per atom lower, so this one may be unstable to a distortion that this supercell can't hold."], "on_the_method": {"known_error": "This sort of defect wasn't checked systematically, but donors' levels deeper than 0.1 eV were 0.3 eV from measured ones on average, and anion vacancies' 0.5 eV."}}, "run_times": {"this_property": ["Our DFT code, r²SCAN single point, 2 runs (14 atoms): 12 s (24 k-points) and 25 s (96 k-points) on 4 vCPUs (AMD EPYC).", "Our DFT code, r²SCAN single point with band energies, 3 runs (14 atoms, 24 k-points): from 9 s (bands at 50 k-points) to 17 s (bands at 86 k-points) on 16 vCPUs (AMD EPYC), summing to 36 s.", "Our DFT code, r²SCAN single point with band energies (14 atoms, 24 k-points, bands at 10 k-points): 15 s on 4 vCPUs (AMD EPYC).", "Our DFT code, HSE06 single point with band energies (14 atoms, 24 k-points, bands at 3 k-points): 2.7 min on 16 vCPUs (AMD EPYC).", "Our DFT code, r²SCAN single point with band energies (14 atoms, 72 k-points, bands at 4 k-points): 21 s on 4 vCPUs (Intel Xeon).", "Our DFT code, r²SCAN DFPT Γ-point phonons, permittivity and Born charges with their ground state (14 atoms, 40 k-points, further k-points of its own for the field's response): 42 s on 16 vCPUs (AMD EPYC).", "pydefect, finite-size charge corrections, 59 runs: 2 to 4 s each on 4 vCPUs, summing to 2.2 min.", "Its runs, timed or not, include those on the perfect crystal, and the semilocal search for the defect's structures."]}}